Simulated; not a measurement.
{"formula": "Ba2Cu3O4Cl2", "space_group": "I4/mmm", "property": "surface energy and work function", "of": {"face": "(1 0 1)", "terminations": ["Cu, with Ba at 0.71 Å beneath it as cut", "Ba, with O2Cl at 0.58 Å beneath it as cut"]}, "method": {"name": "r²SCAN on a slab", "program": "dft", "known_error": "In our r²SCAN tests on four faces of Fe and Ni, work functions were 0.25 to 1.0 eV too low, and Fe's mean surface energy matched measurement; other magnets' are untested."}, "notes": ["The slab was started in the crystal's magnetic order, and no other was tried at the face.", "The surface stress is rough: in our test on one face of a metal, it went from 0.8 to 1.9 N/m with the mesh and the thickness.", "The moments are sizes, for each element's outermost atoms, however deep those lie. Each is within a sphere whose radius is about 0.4 of its atom's shortest bond, so a change in that bond at the face changes the value by that alone.", "The cut breaks 9.6 Ba–O (2.77 Å), 4.8 Ba–Cl (3.17 Å) and 4.8 Cu–O (1.94 Å) bonds per nm², for the two new faces together.", "The slab's two sides differ, so its energy and stress are their means, and any pair of numbers is in the order of the terminations.", "The slab is bare and stoichiometric. A learned potential (PET-OMat) chose its cut and starting positions, from which r²SCAN relaxed it, with its middle held. A reconstruction may have been missed, and no other thickness was tried.", "The remaining notes are on the crystal's structure and ground state.", "Without a U, r²SCAN can turn an insulating oxide or halide with moments into a metal.", "r²SCAN can give a metal moments that are too large, or that the real one lacks, and can choose the wrong order."], "caution": "The crystal's structure or ground state is in some doubt; see the notes after the results.", "values": {"mean_surface_energy_J_per_m2": 0.88, "work_function_eV": [2.67, 3.37], "mean_tensile_surface_stress_averaged_over_directions_N_per_m": -0.2, "outer_atoms_move_out_from_slab_middle_A": [{"Cu": -0.25}, {"Ba": -0.25}], "moment_within_spheres_of_topmost_atoms_μB": [{"Cu": 0.05}, {"Cu": {"least": 0.04, "greatest": 0.49}}], "their_moment_within_spheres_in_the_crystal_μB": [{"Cu": 0.49}, {"Cu": 0.56}]}, "structure": {"cell": {"a": 5.495, "c": 14.151}, "sites": [["Ba", "4e", 0, 0, 0.3623], ["Cu", "2a", 0, 0, 0], ["Cu", "4c", 0, 0.5, 0], ["O", "8h", 0.2475, 0.2475, 0], ["Cl", "4d", 0, 0.5, 0.25]], "relaxed_in": "r²SCAN", "starting_structure": "a measured one from the Crystallography Open Database", "slab": {"atoms": 33, "thickness_A": 15.4, "surface_cell": {"a": 5.5, "b": 8.07, "gamma": 109.9}}}, "ground_state": {"method": "r²SCAN", "program": "dft", "energy_above_hull_meV_per_atom": 2, "magnetic_order": "ferrimagnetic", "kind_of_order_is_decided_in_this_method": false}, "notes_on_the_results": {"notes": ["Another cut of this face gives 0.86 J/m².", "The remaining notes are on the crystal's structure and ground state.", "The magnetic order is undecided, since the lowest states are too close to rank with confidence."]}, "run_times": {"this_property": ["The learned potential PET-OMat, first guess at the structure, which DFT may not use (11 atoms): 7 s on 4 vCPUs (AMD EPYC).", "The learned potential PET-OMat, screening and relaxations of candidate slabs, 3 runs (at most 96 atoms): from 1.8 min (1 face) to 4.5 min (12 faces) on 16 vCPUs (AMD EPYC), summing to 8.3 min.", "r²SCAN relaxation in a fixed cell, 5 runs (spin-polarised, cell with vacuum): from 22 s (22 atoms, 49 k-points, 5 steps) to 8.7 min (66 atoms, 20 k-points, 6 steps) on 16 vCPUs, summing to 24 min.", "r²SCAN single point, 10 runs (spin-polarised): from 60 s (11 atoms, 10×10×10 k-mesh) to 7.7 min (66 atoms, 25 k-points, cell with vacuum) on 16 vCPUs, summing to 32 min.", "r²SCAN single point with band energies, 2 runs (66 atoms, spin-polarised, cell with vacuum): 3.2 min (25 k-points, bands at 14 k-points) and 12 min (35 k-points, bands at 17 k-points) on 16 vCPUs.", "Together these used 21 vCPU-hours.", "These runs were for 5 cuts of its faces together."]}}